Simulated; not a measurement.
{"formula": "Ca4Ni3Zn", "space_group": "Pmm2", "property": "relaxed structure and formation energy", "method": {"name": "r²SCAN", "program": "dft", "known_error": "On alloys and other crystals with few anions or none in our tests, it missed measured formation enthalpies by 0.05 eV per atom and volumes by 1.5% on average. Its competing phases and elements may have used any of our builds. Put on one zero, their energies agreed within 0.13 meV per atom in nine of ten, but about one magnetic run in fifty ended in another state."}, "notes": ["A learned potential took the relaxation's first steps, and DFT finished it. No distortion of lower symmetry was looked for, except any that an order of spins or orbitals brings, so the crystal may be unstable against one.", "The hull is built from a list of measured and predicted phases of these elements, in the same method. Most of those were relaxed by a learned potential and then loosely by DFT, which in a few left the potential's cell as it was.", "In our tests the cohesive energies of 22 transition metals missed by 0.4 eV per atom on average, and a compound carries its elements' errors in proportion.", "The states at the Fermi level are averaged over about 0.1 eV.", "A label such as Ca1 counts that element's sites, in the structure's order.", "The formation energy is relative to fcc Ca, ferromagnetic fcc Ni and hcp Zn.", "Our list of phases has no other structure of this formula, so none was compared."], "structure": {"cell": {"a": 4.097, "b": 4.262, "c": 10.476}, "sites": [["Ca", "1a", 0, 0, 0], ["Ca", "1b", 0, 0.5, 0.4958], ["Ca", "1c", 0.5, 0, 0.7008], ["Ca", "1d", 0.5, 0.5, 0.223], ["Ni", "1a", 0, 0, 0.3117], ["Ni", "1b", 0, 0.5, 0.799], ["Ni", "1c", 0.5, 0, 0.4024], ["Zn", "1d", 0.5, 0.5, 0.909]], "relaxed_in": "r²SCAN", "before_relaxation": {"source": "a calculated one from the Alexandria database", "space_group": "Pmm2", "cell": {"a": 4.13, "b": 4.25, "c": 10.554}, "sites": [["Ca", "1a", 0, 0, 0], ["Ca", "1b", 0, 0.5, 0.495], ["Ca", "1c", 0.5, 0, 0.7006], ["Ca", "1d", 0.5, 0.5, 0.2227], ["Ni", "1a", 0, 0, 0.3067], ["Ni", "1b", 0, 0.5, 0.7944], ["Ni", "1c", 0.5, 0, 0.4058], ["Zn", "1d", 0.5, 0.5, 0.9108]]}}, "values": {"formation_energy_eV_per_atom": -0.117, "energy_above_hull_meV_per_atom": 41, "cohesive_energy_eV_per_atom": 3.09, "band_gap_eV": 0.0, "states_at_fermi_level_per_eV_per_atom": 0.6, "unenhanced_sommerfeld_coefficient_mJ_per_K2_per_mol_of_atoms": 1.41, "density_g_per_cm3": 3.65, "volume_Å3_per_atom": 22.86, "magnetic_order": "none", "dimensions_of_bonding": 3, "is_polar": true, "nearest_neighbours_Å": {"Ni–Ni": 2.26, "Ni–Zn": 2.35, "Ca–Ni": 2.84, "Ca–Zn": 3.05}, "neighbours": {"Ca1": "3 Ni (2 at 3.00 and 1 at 3.27 Å), 4 Zn at 3.11 Å and 6 Ca (2 at 3.74 and 4 at 3.77 Å)", "Ca2": "7 Ni (2 at 2.87, 4 at 3.11 and 1 at 3.18 Å) and 6 Ca (2 at 3.52 and 4 at 3.65 Å)", "Ca3": "2 Zn at 3.05 Å, 5 Ni at 3.13 Å and 6 Ca (4 at 3.65 and 2 at 3.74 Å)", "Ca4": "6 Ni (2 at 2.84 and 4 at 3.10 Å), 1 Zn at 3.29 Å and 6 Ca (2 at 3.52 and 4 at 3.77 Å)", "Ni1 and Ni3": "2 Ni at 2.26 Å (130° apart) and 7 Ca at 2.84 to 3.27 Å", "Ni2": "2 Zn at 2.35 Å (121° apart) and 7 Ca (2 at 3.00, 4 at 3.13 and 1 at 3.18 Å)", "Zn": "2 Ni at 2.35 Å (121° apart) and 7 Ca (2 at 3.05, 4 at 3.11 and 1 at 3.29 Å)"}, "lowest_mixture_of_other_formulas": [{"formula": "Ca3Ni2", "space_group": "C2/m", "share_of_atoms": 0.446, "formation_energy_eV_per_atom": -0.102, "structure_is_from": "our own calculations"}, {"formula": "Ca2Ni2Zn", "space_group": "Immm", "share_of_atoms": 0.446, "formation_energy_eV_per_atom": -0.2, "structure_is_from": "OQMD"}, {"formula": "Ca3NiZn2", "space_group": "Pnma", "share_of_atoms": 0.107, "formation_energy_eV_per_atom": -0.213, "structure_is_from": "Alexandria"}], "energy_above_that_mixture_meV_per_atom": 41}, "notes_on_the_results": {"notes": ["Weak moments appear on a coarse mesh of k-points, but not on the finest."]}, "run_times": {"relaxation_and_ground_state": ["The learned potential PET-OMat, first guess at the structure, which DFT may not use (8 atoms): 9 s on 4 vCPUs (AMD EPYC).", "r²SCAN single point, 9 runs (8 atoms): from 19 s (192 k-points, light settings) to 50 s (192 k-points, spin-polarised, light settings) on 4 vCPUs (AMD EPYC), summing to 4.8 min.", "r²SCAN single point, 6 runs (spin-polarised): from 21 s (16 atoms, 96 k-points, light settings) to 42 s (8 atoms, 486 k-points) on 16 vCPUs (AMD EPYC), summing to 3.1 min.", "r²SCAN relaxation, 3 runs (8 atoms): from 16 s (486 k-points, 4 steps) to 34 s (200 k-points, spin-polarised, 5 steps) on 16 vCPUs (AMD EPYC), summing to 83 s.", "r²SCAN single point with band energies (8 atoms, 252 k-points, bands at 240 k-points): 15 s on 16 vCPUs (AMD EPYC).", "Together these used 96 vCPU-minutes."]}}